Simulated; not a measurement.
{"formula": "CaZn3Al", "space_group": "I4mm", "property": "Bader charges", "method": {"name": "r²SCAN, with Bader's analysis of the density", "program": "our DFT code", "known_error": "In our tests on over 100 crystals, our DFT code's and VASP's mean charges of an element differed by 0.01 e in the median, and by about 0.3 e at most, in perchlorates, where our DFT code's match a calculation with all the electrons."}, "notes": ["Sites are numbered by element in the order of the structure's list, and are given only where an element's atoms differ by 0.05 e or more.", "A Bader charge is not an oxidation state: in a salt it's usually smaller, and in an alloy it also counts how the atoms share the space.", "Our own script averages the atoms' charges, and gives any maximum of the density on a bond between two like atoms of a non-metal or metalloid to those atoms.", "Electrons between the atoms, as in an electride, count as an atom's unless the density has a maximum there."], "values": {"mean_charges_e": {"Ca": 1.39, "Zn": -0.64, "Al": 0.54}, "charges_of_unlike_sites_e": {"Zn1": -0.75, "Zn2": -0.59}, "mean_basin_volumes_Å3": {"Ca": 14.6, "Zn": 21.2, "Al": 16.9}}, "structure": {"cell": {"a": 4.218, "c": 10.708}, "sites": [["Ca", "2a", 0, 0, 0], ["Zn", "2a", 0, 0, 0.3884], ["Zn", "4b", 0, 0.5, 0.2569], ["Al", "2a", 0, 0, 0.6229]], "relaxed_in": "r²SCAN", "starting_structure": "a calculated one from the Alexandria database"}, "ground_state": {"method": "r²SCAN", "program": "our DFT code", "energy_above_hull_meV_per_atom": 56, "magnetic_order": "none"}, "run_times": {"this_property": ["Our DFT code, r²SCAN single point with Bader charges (5 atoms, 864 k-points): 17 s on 4 vCPUs (Intel Xeon)."]}}